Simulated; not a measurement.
{"formula": "LaEuPd4Si4", "space_group": "P4/mmm", "property": "Bader charges", "method": {"name": "r²SCAN, with Bader's analysis of the density", "program": "our DFT code", "known_error": "In our tests on over 100 crystals, our DFT code's and VASP's mean charges of an element differed by 0.01 e in the median, and by about 0.3 e at most, in perchlorates, where our DFT code's match a calculation with all the electrons."}, "notes": ["Sites are numbered by element in the order of the structure's list, and are given only where an element's atoms differ by 0.05 e or more.", "A Bader charge is not an oxidation state: in a salt it's usually smaller, and in an alloy it also counts how the atoms share the space.", "Our own script averages the atoms' charges, and gives any maximum of the density on a bond between two like atoms of a non-metal or metalloid to those atoms.", "Electrons between the atoms, as in an electride, count as an atom's unless the density has a maximum there.", "The remaining notes are on the crystal's structure and ground state.", "r²SCAN puts Eu's filled 4f levels too high, which narrows the gap of a compound of divalent Eu or closes it, and its volume can be 5% too small. It also binds trivalent Eu too weakly, by about 0.6 eV for each Eu atom beyond its usual error, in our test against measurement.", "r²SCAN can choose the wrong magnetic order in a metal."], "structure": {"cell": {"a": 4.262, "c": 9.939}, "sites": [["La", "1a", 0, 0, 0], ["Eu", "1d", 0.5, 0.5, 0.5], ["Pd", "4i", 0, 0.5, 0.2522], ["Si", "2g", 0, 0, 0.3786], ["Si", "2h", 0.5, 0.5, 0.122]], "relaxed_in": "r²SCAN", "starting_structure": "a guess, made by putting other elements into another crystal's structure, and relaxing or resizing it with learned potentials"}, "values": {"mean_charges_e": {"La": 1.59, "Eu": 1.43, "Pd": -0.75, "Si": 0.0}, "charges_of_unlike_sites_e": {"Si1": 0.05, "Si2": -0.05}, "mean_basin_volumes_Å3": {"La": 20.5, "Eu": 18.2, "Pd": 19.2, "Si": 16.3}}, "ground_state": {"method": "r²SCAN", "program": "our DFT code", "energy_above_hull_meV_per_atom": 2, "magnetic_order": "antiferromagnetic"}, "run_times": {"this_property": ["Our DFT code, r²SCAN single point with Bader charges (20 atoms, 256 k-points, spin-polarised): 2.9 min on 16 vCPUs (Intel Xeon)."]}}